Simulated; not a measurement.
{"formula": "Mg3Pd12Au", "space_group": "P4/mmm", "property": "Mössbauer parameters", "of": {"nucleus": "197Au"}, "method": {"name": "r²SCAN", "program": "dft", "known_error": "Those of linear gold(I) were 11 to 38% too small, and those of square-planar gold(III) up to 1.9 mm/s off, most of all where the measured one is near zero."}, "notes": ["Spin–orbit coupling is left out, which can move the gradients at and beside Au. In our tests it moved some heavy elements' by next to nothing, and Bi's in Bi₂Se₃ by over half."], "caution": "Some of these results are doubtful; see the notes after them.", "structure": {"cell": {"a": 3.93, "c": 15.799}, "sites": [["Mg", "1a", 0, 0, 0], ["Mg", "2g", 0, 0, 0.2489], ["Pd", "1c", 0.5, 0.5, 0], ["Pd", "1d", 0.5, 0.5, 0.5], ["Pd", "2h", 0.5, 0.5, 0.2483], ["Pd", "4i", 0, 0.5, 0.1244], ["Pd", "4i", 0, 0.5, 0.3723], ["Au", "1b", 0, 0, 0.5]], "relaxed_in": "r²SCAN", "starting_structure": "a calculated one from the Alexandria database"}, "values": {"sites": {"Au": {"isomer_shift_mm_per_s": null, "quadrupole_splitting_mm_per_s": 0.08}}}, "ground_state": {"method": "r²SCAN", "program": "dft", "energy_above_hull_meV_per_atom": 17, "magnetic_order": "none"}, "notes_on_the_results": {"notes": ["The parameters are for atoms at rest. Velocities are for the γ ray of 77.3 keV. The splitting has the sign of eQVzz, for the ground level's tabulated quadrupole moment Q of +547 mb (Stone, IAEA, INDC(NDS)-0833, 2021).", "At Au the isomer shift comes out as +1.13 mm/s.", "At Au, a coarser mesh of k-points changes the quadrupole splitting by 0.04 mm/s.", "So its gradient, in 10²¹ V/m², isn't given as a value: Vzz = +0.77 along c and η = 0.", "By Löwdin's projections in the DFT code, Au's d orbitals hold 9.71 electrons, and dxy + dx²−y² − (dxz + dyz)/2 − dz² is 0.00, with z along the axis of Vzz. These counts move charge from anions to cations, so they compare only between sites with like neighbours, and to about 0.03 electron. A positive imbalance makes Vzz more positive, but uneven p orbitals, which aren't counted, often outweigh it.", "The isomer shift is against a source in Pt, from the density at the nucleus by a straight line that is fitted to the measured shifts of 12 sites. It misses those by nearly a fifth of their range, so the shift isn't given as a value."]}, "run_times": {"this_property": ["r²SCAN single point with electric field gradients (16 atoms, 768 k-points): 49 s on 4 vCPUs (Intel Xeon).", "r²SCAN single point with electric field gradients on a coarser k-mesh as a check (16 atoms, 392 k-points): 57 s on 4 vCPUs (Intel Xeon).", "r²SCAN single point (16 atoms, 864 k-points): 17 s on 16 vCPUs (AMD EPYC).", "Together these used 12 vCPU-minutes."]}}